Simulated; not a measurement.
{"formula": "Hf5TiFe4", "space_group": "P4/mmm", "property": "orbital make-up of the electronic states", "method": {"name": "r²SCAN, with Löwdin's projections of the states", "program": "our DFT code", "known_error": "In our tests on 61 crystals, our DFT code and VASP agreed within 0.05 eV on a centre and 1 point on a share nine times in ten, but another choice of orbitals often changes a share by 10 to 60% of itself, and typically moves a centre by 0.1 eV, or by 0.3 for an early metal's d and 0.7 for a metal's p."}, "notes": ["Our DFT code projects the states on free atoms' orbitals, made orthogonal by Löwdin's method, and our own script averages over energy, so counts and shares are approximate.", "A shell's centre is the mean energy of the middle 80% of its filled states, over all its element's atoms, and its marks are the means around their 10% and 90% points. Its count includes its share of the bonds, so a formally empty shell has one too.", "Energies are from the Fermi level, and states are counted down to −12 eV, or −17 for Hf 5d and Ti 3d. A shell may have gaps between its marks, so its centre is a mean and needn't be a level. Weight in a distant band can pull a mark far out, and the centre too.", "Densities of states are of both spins, and are converged to about 5%, except beside narrow peaks and in dips. Those at the Fermi level are averaged over about 0.1 eV, so beside a steep edge they take in its tail.", "The rest of the states lies in shells that aren't named, such as most elements' outer s, or in no orbital, as between the atoms. Most metals' empty p shells aren't projected on, so their neighbours' counts and shares take in part of that weight.", "These states are calculated without spin–orbit coupling, which would split Hf 5d.", "The remaining notes are on the crystal's structure and ground state.", "r²SCAN puts the magnetic metals Cr, Fe and Co too low in energy beside many of their compounds, so one that has been made can seem unstable, most of all where that element is among its competing phases.", "r²SCAN can give a metal moments that are too large, or that the real one lacks, and can choose the wrong order."], "values": {"filled_shells": {"Hf 5d": {"electrons_per_atom": 3.1, "centre_eV": -2.16, "lower_mark_eV": -3.9, "upper_mark_eV": -0.7}, "Ti 3d": {"electrons_per_atom": 2.9, "centre_eV": -1.06, "lower_mark_eV": -2.7, "upper_mark_eV": -0.3}, "Fe 3d": {"electrons_per_atom": 6.9, "centre_eV": -1.56, "lower_mark_eV": -3.0, "upper_mark_eV": -0.6}}, "states_at_the_fermi_level_per_eV_per_atom": 0.39, "mean_states_per_eV_per_atom_in_ranges_from_the_fermi_level": {"−1.5 to 0 eV": 1.55, "−0.3 to 0 eV": 0.53, "0 to 0.3 eV": 0.45, "0 to 1.5 eV": 0.7}, "shares_at_the_fermi_level_percent": {"Fe 3d": 37, "Hf 5d": 32, "Ti 3d": 11, "the rest": 19}, "states_at_the_fermi_level_per_eV_per_atom_of_its_element": {"Hf 5d": 0.25, "Ti 3d": 0.44, "Fe 3d": 0.36}}, "structure": {"cell": {"a": 3.163, "c": 16.384}, "sites": [["Hf", "1a", 0, 0, 0], ["Hf", "2g", 0, 0, 0.189], ["Hf", "2g", 0, 0, 0.3778], ["Ti", "1d", 0.5, 0.5, 0.5], ["Fe", "2h", 0.5, 0.5, 0.095], ["Fe", "2h", 0.5, 0.5, 0.2855]], "relaxed_in": "r²SCAN", "starting_structure": "a calculated one from the Alexandria database"}, "ground_state": {"method": "r²SCAN", "program": "our DFT code", "energy_above_hull_meV_per_atom": 78, "magnetic_order": "ferrimagnetic"}, "notes_on_the_results": {"notes": ["Within 1.5 eV of the Fermi level the density of states, per eV and atom and averaged over about 0.1 eV, is highest (2.35) at −1.25 eV. It stays above half of that from −2.18 to −0.38 eV, which reaches beyond those 1.5 eV. Within 1.5 eV of the Fermi level it is lowest (0.39) at +0.05 eV."]}, "run_times": {"this_property": ["Our DFT code, r²SCAN single point with density of states (20 atoms, 192 k-points, 900-point k-mesh for the density of states, spin-polarised): 19 min on 4 vCPUs (Intel Xeon)."]}}